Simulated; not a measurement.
{"formula": "Ag4Au3Zn", "space_group": "Immm", "property": "Mössbauer parameters", "of": {"nucleus": "197Au"}, "method": {"name": "r²SCAN", "program": "dft", "known_error": "Those of linear gold(I) were 11 to 38% too small, and those of square-planar gold(III) up to 1.9 mm/s off, most of all where the measured one is near zero."}, "notes": ["Spin–orbit coupling is left out, which can move the gradients at and beside Au. In our tests it moved some heavy elements' by next to nothing, and Bi's in Bi₂Se₃ by over half."], "caution": "Some of these results are doubtful; see the notes after them.", "values": {"sites": {"Au1": {"isomer_shift_mm_per_s": null, "quadrupole_splitting_mm_per_s": 0.68, "Vzz_1e21_V_per_m2": 6.03, "asymmetry": 0.6, "Vzz_axis": "along a"}, "Au2": {"isomer_shift_mm_per_s": null, "quadrupole_splitting_mm_per_s": 0.74, "Vzz_1e21_V_per_m2": 6.94, "asymmetry": 0.16, "Vzz_axis": "along a"}}}, "structure": {"cell": {"a": 4.692, "b": 4.749, "c": 12.266}, "sites": [["Ag", "4i", 0, 0, 0.2512], ["Ag", "4j", 0.5, 0, 0.1228], ["Au", "2a", 0, 0, 0], ["Au", "4j", 0.5, 0, 0.3787], ["Zn", "2c", 0.5, 0.5, 0]], "relaxed_in": "r²SCAN", "starting_structure": "a calculated one from the Alexandria database"}, "ground_state": {"method": "r²SCAN", "program": "dft", "energy_above_hull_meV_per_atom": 63, "magnetic_order": "none"}, "notes_on_the_results": {"notes": ["The parameters are for atoms at rest. Velocities are for the γ ray of 77.3 keV. The splitting has the sign of eQVzz, for the ground level's tabulated quadrupole moment Q of +547 mb (Stone, IAEA, INDC(NDS)-0833, 2021). A site's number counts its element's sites in the structure's order.", "At Au1 the isomer shift comes out as +0.78 mm/s.", "At Au1, a coarser mesh of k-points changes the quadrupole splitting by 0.07 mm/s.", "At Au2 the isomer shift comes out as +1.13 mm/s.", "At Au2, a coarser mesh of k-points changes the quadrupole splitting by 0.08 mm/s.", "By Löwdin's projections in the DFT code, Au1's d orbitals hold 9.79 electrons, and dxy + dx²−y² − (dxz + dyz)/2 − dz² is −0.01, with z along the axis of Vzz; Au2's d orbitals hold 9.79 electrons, and dxy + dx²−y² − (dxz + dyz)/2 − dz² is 0.00, with z along the axis of Vzz. These counts move charge from anions to cations, so they compare only between sites with like neighbours, and to about 0.03 electron. A positive imbalance makes Vzz more positive, but uneven p orbitals, which aren't counted, often outweigh it.", "The isomer shift is against a source in Pt, from the density at the nucleus by a straight line that is fitted to the measured shifts of 12 sites. It misses those by nearly a fifth of their range, so the shift isn't given as a value."]}, "run_times": {"this_property": ["r²SCAN single point with electric field gradients (8 atoms, 3,087 k-points): 86 s on 4 vCPUs (Intel Xeon).", "r²SCAN single point with electric field gradients on a coarser k-mesh as a check (8 atoms, 1,536 k-points): 39 s on 4 vCPUs (Intel Xeon).", "r²SCAN single point (8 atoms, 768 k-points): 59 s on 4 vCPUs (Intel Xeon).", "Together these used 12 vCPU-minutes."]}}